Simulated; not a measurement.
{"formula": "Ca2Ir4GeAs3", "space_group": "P-4m2", "property": "Mössbauer parameters", "of": {"nucleus": "193Ir"}, "method": {"name": "r²SCAN", "program": "dft", "known_error": "These runs use's own PAW data, which differ from the ground state's."}, "notes": ["Spin–orbit coupling is left out, which can move the gradients at and beside Ir. In our tests it moved some heavy elements' by next to nothing, and Bi's in Bi₂Se₃ by over half."], "caution": "Some of these results are doubtful; see the notes after them.", "values": {"sites": {"Ir1": {"isomer_shift_mm_per_s": -1.15, "quadrupole_splitting_mm_per_s": -0.44, "Vzz_1e21_V_per_m2": -2.83, "asymmetry": 0, "Vzz_axis": "along c"}, "Ir2": {"isomer_shift_mm_per_s": -1.13, "quadrupole_splitting_mm_per_s": -0.07, "Vzz_1e21_V_per_m2": -0.42, "asymmetry": 0, "Vzz_axis": "along c"}, "Ir3": {"isomer_shift_mm_per_s": 0.49, "quadrupole_splitting_mm_per_s": 1.89, "Vzz_1e21_V_per_m2": 12.1, "asymmetry": 0.29, "Vzz_axis": "at right angles to c"}}, "mean_isomer_shift_mm_per_s": -0.33}, "structure": {"cell": {"a": 4.192, "c": 10.175}, "sites": [["Ca", "2g", 0, 0.5, 0.2541], ["Ir", "1a", 0, 0, 0], ["Ir", "1b", 0.5, 0.5, 0], ["Ir", "2g", 0, 0.5, 0.6264], ["Ge", "1c", 0.5, 0.5, 0.5], ["As", "1d", 0, 0, 0.5], ["As", "2g", 0, 0.5, 0.8634]], "relaxed_in": "r²SCAN", "starting_structure": "a calculated one from the Alexandria database"}, "ground_state": {"method": "r²SCAN", "program": "dft", "energy_above_hull_meV_per_atom": 62, "magnetic_order": "none"}, "notes_on_the_results": {"notes": ["The parameters are for atoms at rest. Velocities are for the γ ray of 73 keV. The splitting has the sign of eQVzz, for the ground level's tabulated quadrupole moment Q of +751 mb (Stone, IAEA, INDC(NDS)-0833, 2021). A site's number counts its element's sites in the structure's order.", "At Ir2, a coarser mesh of k-points changes the quadrupole splitting by 0.01 mm/s.", "By Löwdin's projections in the DFT code, Ir1's d orbitals hold 8.13 electrons, and dxy + dx²−y² − (dxz + dyz)/2 − dz² is −0.23, with z along the axis of Vzz; Ir2's d orbitals hold 8.13 electrons, and dxy + dx²−y² − (dxz + dyz)/2 − dz² is −0.19, with z along the axis of Vzz; Ir3's d orbitals hold 8.17 electrons, and dxy + dx²−y² − (dxz + dyz)/2 − dz² is +0.05, with z along the axis of Vzz. These counts move charge from anions to cations, so they compare only between sites with like neighbours, and to about 0.03 electron. A positive imbalance makes Vzz more positive, but uneven p orbitals, which aren't counted, often outweigh it.", "The isomer shift is against Ir metal, from the density at the nucleus by a straight line that is fitted to the measured shifts of 7 sites. So few sites make the known error itself unsure, and five of them are complex ions, which we calculated in salts of our own choice."]}, "run_times": {"this_property": ["r²SCAN single point with electric field gradients (10 atoms, 2,250 k-points): 2.9 min on 4 vCPUs (Intel Xeon).", "r²SCAN single point with electric field gradients on a coarser k-mesh as a check (10 atoms, 1,024 k-points): 2.1 min on 4 vCPUs (Intel Xeon).", "r²SCAN single point (10 atoms, 486 k-points): 43 s on 4 vCPUs (AMD EPYC).", "Together these used 23 vCPU-minutes."]}}